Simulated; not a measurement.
{"series": "Knocking Hf, kicked with all its shared ligands, off bare monoclinic HfO₂(-111), along the normal, after a modification (O replaced by 2 F)", "what_changes": "the coverage, and with it the site", "about": "These values are gathered from the members' own records, and the series may have further members that aren't given here. A pair of members is compared in the methods that have both. The methods disagree on it if two put it in opposite orders, each by more than any stated margin, and it's otherwise too close to tell if one is within that margin. Signs are counted likewise. A percentage is null where the mean size is within the margin. Agreement between methods doesn't show that they're right.", "quantities": [{"quantity": "the least kick that takes it off, in eV", "methods_and_checks": ["Molecular dynamics in r²SCAN in VASP, on few k-points, with each threshold found to within 3%. Where surfaces are compared, each has one site, chosen for its few bonds to the host, and beside a foreign atom if any is. It needn't be the easiest site. A group's atoms all get the same velocity, and the threshold for a recoil of just one of them could be quite different. A sample was searched again in other functionals. Three thresholds in r²SCAN were checked against electron-beam damage. A threshold's largest part is the energy to free an atom, which was checked by 24 elements' cohesive energies, without zero-point or spin–orbit terms. In r²SCAN those are a mean of 0.36 eV (6%) off, and the differences between elements 0.51 eV (25%), of which 94% have the right sign. The three thresholds meet the marks that were set beforehand, and those differences miss theirs, of 20%. Neither check has a surface of this sort, so it's unchecked."], "members": [{"member": "1 in the cell, or 0.8 per nm²: HfF₂ from atom 98, with 8 bonds to Hf and O", "note": "HfF₂O leaves. After a weaker kick it comes back while moving fast sideways, and might then bounce off. Its own record lists doubts.", "r²SCAN": 20.2}, {"member": "4 in the cell, or 3.1 per nm²: HfF₃ from atom 98, with 8 bonds to Hf and O", "note": "After a weaker kick it comes back while moving fast sideways, and might then bounce off. Its own record lists doubts.", "r²SCAN": 20.6}, {"member": "7 in the cell, or 5.3 per nm²: HfF₄ from atom 92, with 8 bonds to F, Hf and O", "note": "HfF₃ leaves. Its own record lists doubts.", "r²SCAN": 15.5}, {"member": "14 in the cell, or 10.7 per nm²: HfF₅ from atom 81, with 5 bonds to F and Hf", "note": "HfF₄ leaves. Its own record lists doubts.", "r²SCAN": 8.52}]}, {"quantity": "the frozen removal energy, in eV", "methods_and_checks": ["In VASP, on few k-points. The energy to take the kicked atoms far away with every atom frozen, theirs and the slab's, as single points on the r²SCAN structure. The slab and the free atoms are each neutral, and each the lowest that a few starting spins led to. The other methods start from r²SCAN's electronic states, and only rVV10 has long-range dispersion. Nothing relaxes, so it's more than a desorption energy. It can't be measured."], "members": [{"member": "1 in the cell, or 0.8 per nm²: HfF₂ from atom 98, with 8 bonds to Hf and O", "note": "Its own record lists doubts.", "r²SCAN": 21.65, "r²SCAN+rVV10": 22.13, "PBEsol": 21.08, "RPBE": 18.3, "HSE06": 21.72}, {"member": "4 in the cell, or 3.1 per nm²: HfF₃ from atom 98, with 8 bonds to Hf and O", "note": "Its own record lists doubts.", "r²SCAN": 19.65, "r²SCAN+rVV10": 20.23, "PBEsol": 18.69, "RPBE": 15.91, "HSE06": 19.51}, {"member": "7 in the cell, or 5.3 per nm²: HfF₄ from atom 92, with 8 bonds to F, Hf and O", "note": "Its own record lists doubts.", "r²SCAN": 15.97, "r²SCAN+rVV10": 16.57, "PBEsol": 14.94, "RPBE": 12.44, "HSE06": 15.62}, {"member": "14 in the cell, or 10.7 per nm²: HfF₅ from atom 81, with 5 bonds to F and Hf", "note": "Its own record lists doubts.", "r²SCAN": 13.9, "r²SCAN+rVV10": 14.41, "PBEsol": 12.89, "RPBE": 10.86, "HSE06": 13.95}], "agreement": {"margin": 0.1, "all methods": {"on_each_member's_sign": {"agree": 4, "disagree": 0}, "on_each_pair's_order": {"agree": 6, "disagree": 0}}, "r²SCAN+rVV10 against r²SCAN": {"on_each_member's_sign": {"agree": 4, "disagree": 0}, "on_each_pair's_order": {"agree": 6, "disagree": 0}, "mean_difference": 0.543, "mean_absolute_difference_as_percent_of_the_mean_size": 3.0, "mean_absolute_difference_in_changes_between_members_as_percent_of_their_mean_size": 1.6}, "PBEsol against r²SCAN": {"on_each_member's_sign": {"agree": 4, "disagree": 0}, "on_each_pair's_order": {"agree": 6, "disagree": 0}, "mean_difference": -0.892, "mean_absolute_difference_as_percent_of_the_mean_size": 5.0, "mean_absolute_difference_in_changes_between_members_as_percent_of_their_mean_size": 5.3}, "RPBE against r²SCAN": {"on_each_member's_sign": {"agree": 4, "disagree": 0}, "on_each_pair's_order": {"agree": 6, "disagree": 0}, "mean_difference": -3.41, "mean_absolute_difference_as_percent_of_the_mean_size": 19.2, "mean_absolute_difference_in_changes_between_members_as_percent_of_their_mean_size": 8.5}, "HSE06 against r²SCAN": {"on_each_member's_sign": {"agree": 4, "disagree": 0}, "on_each_pair's_order": {"agree": 6, "disagree": 0}, "mean_difference": -0.0925, "mean_absolute_difference_as_percent_of_the_mean_size": 0.9, "mean_absolute_difference_in_changes_between_members_as_percent_of_their_mean_size": 5.4}}}]}